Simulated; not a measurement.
{"formula": "TlLaI", "space_group": "R-3m", "property": "band gap", "method": {"name": "HSE06, without phonons or spin–orbit coupling, but for the values that name the coupling", "program": "dft", "known_error": "In our tests on 27 semiconductors to which it gave under 1 eV, HSE06 missed the measured gap by 0.2 eV on average."}, "notes": ["The change that spin–orbit coupling makes to the gap is from HSE06 made self-consistent with it.", "In our tests on five halides of Tl or Pb, HSE06's gap with the coupling was 0.4 to 1.0 eV narrower than the measured one.", "Coordinates of k are in the reciprocal axes of the conventional cell."], "structure": {"cell": {"a": 4.712, "c": 34.627}, "sites": [["Tl", "6c", 0, 0, 0.1506], ["La", "6c", 0, 0, 0.4362], ["I", "6c", 0, 0, 0.2858]], "relaxed_in": "r²SCAN+rVV10", "starting_structure": "a calculated one from the Alexandria database"}, "values": {"band_gap_eV": 0.53, "gap_type": "indirect", "valence_top_at": "zone-boundary point k = (0, 0, 1.5)", "conduction_bottom_at": "zone-boundary point k = (0, 0.5, 1)", "least_direct_gap_eV": 1.27, "least_direct_gap_at": "zone-boundary point k = (0, 0, 1.5)", "band_gap_with_spin_orbit_eV": 0.4, "least_direct_gap_with_spin_orbit_eV": 0.85}, "ground_state": {"method": "r²SCAN+rVV10", "program": "dft", "energy_above_hull_meV_per_atom": 0, "band_gap_eV": 0.46, "band_gap_with_spin_orbit_eV": 0.35, "magnetic_order": "none"}, "run_times": {"this_property": ["HSE06 single point with band energies, 2 runs (6 atoms): 8 s (25 k-points, bands at 2 k-points) and 26 s (100 k-points, bands at 4 k-points) on 16 vCPUs (AMD EPYC).", "HSE06+SOC single point with band energies (6 atoms, 25 k-points, bands at 2 k-points): 65 s on 16 vCPUs (AMD EPYC).", "Together these used 26 vCPU-minutes."]}}